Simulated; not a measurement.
{"formula": "La2SnSi", "space_group": "Amm2", "property": "plasma frequency and Fermi velocity", "method": {"name": "r²SCAN", "program": "The DFT code and BoltzTraP2 26.3.1", "known_error": "In our tests on 28 metals, its plasma frequencies missed the measured ones by 13% in the median and were mostly too high, most of all in the magnets Fe and FeSn, at 1.7 and 2.6 times the measured."}, "notes": ["BoltzTraP2 interpolated the bands from 168 irreducible k-points. The sums over the Fermi surface are at 300 K, without spin–orbit coupling. The plasma frequency is Drude's, unscreened. All electrons are taken to have one mean free path λ, which isn't calculated. Correlations that make electrons heavier are left out.", "These are the figures of the magnetic order that is given, and can change much with that order."], "caution": "The crystal's structure or ground state is in some doubt; see the notes after the results.", "structure": {"cell": {"a": 6.955, "b": 4.709, "c": 14.188}, "sites": [["La", "2a", 0, 0, 0], ["La", "2a", 0, 0, 0.2575], ["La", "2b", 0.5, 0, 0.0922], ["La", "2b", 0.5, 0, 0.8059], ["Sn", "4c", 0.2935, 0, 0.4398], ["Si", "4c", 0.1809, 0, 0.639]], "relaxed_in": "r²SCAN", "starting_structure": "a calculated one from the Alexandria database"}, "values": {"plasma_frequency_eV": 2.65, "rms_fermi_velocity_1e5_m_per_s": 3.3, "resistivity_times_mean_free_path_1e-16_ohm_m2": 24.8, "lowest_plasma_frequency_eV": 2.22, "highest_plasma_frequency_eV": 2.89, "resistivity_times_mean_free_path_along_best_axis_1e-16_ohm_m2": 21.5, "resistivity_times_mean_free_path_along_worst_axis_1e-16_ohm_m2": 31.7, "spin_polarisation_of_current_percent": -1}, "ground_state": {"method": "r²SCAN", "program": "dft", "energy_above_hull_meV_per_atom": 38, "magnetic_order": "ferromagnetic", "kind_of_order_is_decided_in_this_method": false}, "notes_on_the_results": {"notes": ["The plasma frequency is 2.89 eV along c, 2.78 along a and 2.22 along b, with a root mean square of 2.65.", "The resistivity times λ is 21.5 × 10⁻¹⁶ Ω m² along c, 23.3 along a and 31.7 along b, with a harmonic mean of 24.8.", "The mean plasma frequency is 1.87 eV for the majority spin and 1.88 eV for the minority spin, which add in squares. In these sums the two spins have 0.31 and 0.40 states per eV and atom, with root-mean-square velocities of 3.51 and 3.13 × 10⁵ m/s. With one relaxation time, the current's spin polarisation is 1%, in favour of the minority spin.", "The remaining notes are on the crystal's structure and ground state.", "The magnetic order is undecided, since the lowest states are too close to rank with confidence. DFT often gives a metal weak moments that the real one lacks, so this one's may not be real."]}, "run_times": {"this_property": ["r²SCAN single point with band energies, 3 runs (8 atoms, 384 k-points, spin-polarised): from 55 s (bands at 168 k-points) to 1.7 min (bands at 320 k-points) on 16 vCPUs (AMD EPYC), summing to 4.0 min.", "BoltzTraP2, band interpolation and Boltzmann transport, 2 runs (8 atoms, 9 bands): 3 s (70 irreducible k-points) and 3 s (168 irreducible k-points) on 4 vCPUs (Intel Xeon).", "Together these used 64 vCPU-minutes."]}}